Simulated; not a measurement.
{"formula": "CuTe", "space_group": "Pmmn", "property": "relaxed structure and ground state", "method": {"name": "LDA", "program": "dft", "in_general": "The crystal is relaxed with density functional theory in a plane-wave PAW code, using LDA, the local density approximation, with spin. DFT starts from a learned potential's guess (PET-MAD or PET-OMat) where that lies near the starting structure, and from the starting structure too where the guess goes far. A few collinear magnetic orders are tried wherever a moment survives, and the relaxation keeps the starting symmetry unless such an order lowers it. All this is at 0 K, for perfectly ordered crystals, without zero-point energy, spin–orbit coupling, a Hubbard U or long-range dispersion forces.", "caveats": ["Its PAW files were made for PBE, and in tests two programs' LDA formation energies typically differed by 0.01 eV per atom, and by 0.02 in oxides."]}, "structure": {"origin_choice": 2, "cell": {"a": 3.179, "b": 3.886, "c": 6.857}, "sites": [["Cu", "2a", 0.25, 0.25, 0.0349], ["Te", "2b", 0.25, 0.75, 0.2769]], "relaxed_in": "LDA", "starting_structure": "a measured one from the Crystallography Open Database", "before_relaxation": {"space_group": "Pmmn", "origin_choice": 2, "cell": {"a": 3.155, "b": 4.092, "c": 6.956}, "sites": [["Cu", "2a", 0.25, 0.25, 0.0473], ["Te", "2b", 0.25, 0.75, 0.2787]]}}, "values": {"volume_Å3_per_atom": 21.17, "density_g_per_cm3": 7.5, "formation_energy_eV_per_atom": -0.036, "band_gap_eV": 0.0, "magnetic_order": "none"}, "measured": ["Measured at an unlisted temperature: a = 3.155 Å, b = 4.092 Å and c = 6.956 Å (Pertlik, Mineralogy and Petrology 71, 149, 2001; COD 1526237). The relaxed volume is 5.7% smaller. In the measured cell, the relaxed fractional coordinates put every atom within 0.09 Å of its measured place."], "notes_on_the_results": {"notes": ["Relaxed CuTe: space group Pmmn, 4 atoms in the primitive cell, 21.17 Å³ per atom, 7.50 g/cm³", "Neighbours: Cu has 4 Te (2 at 2.56 and 2 at 2.66 Å) and 6 Cu (4 at 2.56 and 2 at 3.18 Å). Te has 4 Cu (2 at 2.56 and 2 at 2.66 Å) and 2 Te at 3.18 Å.", "The strongest bonds, judged by their lengths, form layers, and the shortest contact between those is Te–Te at 3.96 Å.", "Formation energy: −0.036 eV per atom, from fcc Cu (space group Fm-3m) and trigonal Te (space group P3_121).", "Magnetism: no moments. No lower state came from starting with parallel spins.", "Band gap (LDA): none, so it is a metal. The density of states at the Fermi level, averaged over about 0.1 eV, is 0.35 per eV per atom."]}, "run_times": {"this_calculation": ["LDA single point, 4 runs (4 atoms): from 4 s (108 k-points, spin-polarised) to 10 s (378 k-points, spin-polarised, light settings) on 4 vCPUs, summing to 23 s.", "LDA relaxation (4 atoms, 432 k-points, 8 steps): 9 s on 4 vCPUs (AMD EPYC).", "LDA relaxation (4 atoms, 2,520 k-points, 6 steps): 9 s on 16 vCPUs (AMD EPYC).", "LDA single point with band energies (4 atoms, 504 k-points, bands at 414 k-points): 8 s on 4 vCPUs (AMD EPYC).", "Together these used 5.1 vCPU-minutes."]}}